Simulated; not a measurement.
{"formula": "Tl2Cr2TaSe6", "space_group": "C2/m", "property": "band gap", "method": {"name": "HSE06, without phonons or spin–orbit coupling", "program": "dft", "known_error": "In our tests on 44 magnetic insulators of 3d metals, HSE06 missed the measured gap, mostly an edge of absorption, by 0.7 eV on average, and was usually too wide."}, "notes": ["The least direct gap is taken within one spin.", "Spin–orbit coupling, which is left out, may narrow or close this gap.", "In our tests on 202 insulators with thallium, it took 0.15 eV off the gap in the median, and up to 1.0.", "HSE06's band edges were sought on its k-mesh, at points where the ground state's bands lie at or near their edges, and where its own levels pointed to a narrower gap. So a place that symmetry doesn't fix is usually taken from those bands, and is only rough.", "HSE06 can open a false gap in a magnetic chalcogenide, pnictide or intermetallic compound of V, Cr, Fe, Co or Ni that is really a metal, or make a real gap far too wide: in one of our tests three times the measured one.", "HSE06 with spin–orbit coupling isn't set up here for magnets.", "Coordinates of k are in the reciprocal axes of the conventional cell.", "The remaining notes are on the crystal's structure and ground state.", "r²SCAN+rVV10 can give a metal moments that are too large, or that the real one lacks, and can choose the wrong order."], "caution": "The crystal's structure or ground state is in some doubt; see the notes after the results.", "values": {"band_gap_eV": 0.29, "gap_type": "indirect", "valence_top_at": "near k = (0.16, 0.49, −0.25)", "conduction_bottom_at": "near k = (0.04, 0.56, 0.48)", "least_direct_gap_eV": 0.47, "least_direct_gap_at": "near k = (0.07, 0.64, −0.4)", "band_gap_with_spin_orbit_eV": null}, "structure": {"cell": {"a": 6.473, "b": 11.073, "c": 7.948, "beta": 105.06}, "sites": [["Tl", "4g", 0, 0.1619, 0], ["Cr", "4h", 0, 0.3311, 0.5], ["Ta", "2c", 0, 0, 0.5], ["Se", "4i", 0.2821, 0, 0.3155], ["Se", "8j", 0.2321, 0.1666, 0.6875]], "relaxed_in": "r²SCAN+rVV10", "starting_structure": "a calculated one from the Alexandria database"}, "ground_state": {"method": "r²SCAN+rVV10", "program": "dft", "energy_above_hull_meV_per_atom": 73, "band_gap_eV": 0.0, "band_gap_with_spin_orbit_eV": 0.0, "magnetic_order": "ferromagnetic", "kind_of_order_is_decided_in_this_method": false}, "notes_on_the_results": {"notes": ["Both edges belong to the majority spin.", "The remaining notes are on the crystal's structure and ground state.", "The magnetic order is undecided, since an order that lay near or below parallel spins in rougher runs has no final run on this structure.", "A distortion to a lower symmetry strains the crystal by up to 1.7% and shifts atoms by up to 0.05 Å, which is averaged out in the structure that is given.", "The ground state's bands, in r²SCAN+rVV10, touch or overlap only slightly, and that functional can close a real gap.", "Spin–orbit coupling takes the ground state's density of states at the Fermi level from 0.15 to 0.22 per eV per atom."]}, "run_times": {"this_property": ["HSE06 single point with band energies, 4 runs (11 atoms, 75 k-points, spin-polarised): from 2.0 min (bands at 15 k-points) to 3.4 min (bands at 17 k-points) on 32 vCPUs (Intel Xeon), summing to 9.8 min.", "PBEsol+U single point, 6 runs (11 atoms, 12 k-points, spin-polarised): 10 to 12 s each on 4 vCPUs (Intel Xeon), summing to 68 s.", "PBEsol+U search for the lowest filling of the orbitals (11 atoms, 12 k-points, spin-polarised, light settings): 3.2 min on 4 vCPUs (Intel Xeon).", "Together these used 5.5 vCPU-hours."]}}